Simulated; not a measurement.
{"formula": "Ca13Pd2", "space_group": "P-1", "property": "plasma frequency and Fermi velocity", "method": {"name": "r²SCAN", "program": "The DFT code and BoltzTraP2 26.3.1", "known_error": "In our tests on 28 metals, its plasma frequencies missed the measured ones by 13% in the median and were mostly too high, most of all in the magnets Fe and FeSn, at 1.7 and 2.6 times the measured."}, "notes": ["BoltzTraP2 interpolated the bands from 11601 irreducible k-points. The sums over the Fermi surface are at 300 K, without spin–orbit coupling. The plasma frequency is Drude's, unscreened. All electrons are taken to have one mean free path λ, which isn't calculated. Correlations that make electrons heavier are left out."], "structure": {"cell": {"a": 6.906, "b": 8.911, "c": 10.541, "alpha": 65.2, "beta": 83.86, "gamma": 82.52}, "sites": [["Ca", "1a", 0, 0, 0], ["Ca", "2i", 0.0768, 0.8446, 0.6918], ["Ca", "2i", 0.155, 0.6908, 0.3849], ["Ca", "2i", 0.2308, 0.5399, 0.0755], ["Ca", "2i", 0.3071, 0.3849, 0.7698], ["Ca", "2i", 0.3854, 0.2312, 0.4596], ["Ca", "2i", 0.4593, 0.0777, 0.1536], ["Pd", "2i", 0.1936, 0.1152, 0.7287]], "relaxed_in": "r²SCAN", "starting_structure": "a calculated one from the Alexandria database"}, "values": {"plasma_frequency_eV": 2.68, "rms_fermi_velocity_1e5_m_per_s": 3.36, "resistivity_times_mean_free_path_1e-16_ohm_m2": 25.1, "lowest_plasma_frequency_eV": 2.63, "highest_plasma_frequency_eV": 2.73, "resistivity_times_mean_free_path_along_best_axis_1e-16_ohm_m2": 24.1, "resistivity_times_mean_free_path_along_worst_axis_1e-16_ohm_m2": 26.4}, "ground_state": {"method": "r²SCAN", "program": "dft", "energy_above_hull_meV_per_atom": 15, "magnetic_order": "none"}, "notes_on_the_results": {"notes": ["The plasma frequency is 2.73 eV at 12° from [1−11], 2.67 at 23° from [110] and 2.63 at 12° from [1−1−1], with a root mean square of 2.68. On their own k-mesh, these sums have 0.94 states per eV and atom at the Fermi level.", "The resistivity times λ is 24.1 × 10⁻¹⁶ Ω m² at 23° from [101], 24.8 at 14° from [01−1] and 26.4 at 13° from [1−10], with a harmonic mean of 25.1."]}, "run_times": {"this_property": ["r²SCAN single point with band energies, 23 runs (15 atoms, 96 k-points): from 29 s (bands at 74 k-points) to 2.6 min (bands at 1,289 k-points) on 16 vCPUs, summing to 34 min.", "BoltzTraP2, band interpolation and Boltzmann transport, 4 runs (15 atoms): from 2 s (11 bands, 74 irreducible k-points) to 8 s (12 bands, 1,458 irreducible k-points) on 4 vCPUs (Intel Xeon), summing to 16 s.", "BoltzTraP2, band interpolation and Boltzmann transport, 2 runs (15 atoms, 12 bands): 34 s (4,106 irreducible k-points) and 9.6 min (11,601 irreducible k-points) on 32 vCPUs.", "Together these used 15 vCPU-hours."]}}